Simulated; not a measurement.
{"formula": "LaRh2Si2", "space_group": "I4/mmm", "property": "plasma frequency and Fermi velocity", "method": {"name": "r²SCAN", "program": "The DFT code and BoltzTraP2 26.3.1", "known_error": "In our tests on 28 metals, its plasma frequencies missed the measured ones by 13% in the median and were mostly too high, most of all in the magnets Fe and FeSn, at 1.7 and 2.6 times the measured."}, "notes": ["BoltzTraP2 interpolated the bands from 210 irreducible k-points. The sums over the Fermi surface are at 300 K, without spin–orbit coupling. The plasma frequency is Drude's, unscreened. All electrons are taken to have one mean free path λ, which isn't calculated. Correlations that make electrons heavier are left out."], "structure": {"cell": {"a": 4.12, "c": 10.384}, "sites": [["La", "2a", 0, 0, 0], ["Rh", "4d", 0, 0.5, 0.25], ["Si", "4e", 0, 0, 0.3695]], "relaxed_in": "r²SCAN", "starting_structure": "a calculated one from the Materials Project"}, "values": {"plasma_frequency_eV": 4.06, "rms_fermi_velocity_1e5_m_per_s": 4.7, "resistivity_times_mean_free_path_1e-16_ohm_m2": 15.8, "lowest_plasma_frequency_eV": 3.45, "highest_plasma_frequency_eV": 5.07, "resistivity_times_mean_free_path_along_best_axis_1e-16_ohm_m2": 11.0, "resistivity_times_mean_free_path_along_worst_axis_1e-16_ohm_m2": 20.3}, "ground_state": {"method": "r²SCAN", "program": "dft", "energy_above_hull_meV_per_atom": 0, "magnetic_order": "none"}, "notes_on_the_results": {"notes": ["The plasma frequency is 3.45 eV in the ab plane and 5.07 along c, with a root mean square of 4.06.", "The resistivity times λ is 20.3 × 10⁻¹⁶ Ω m² in the ab plane and 11.0 along c, with a harmonic mean of 15.8."]}, "run_times": {"this_property": ["r²SCAN single point with band energies, 3 runs (5 atoms, 512 k-points): from 6 s (bands at 89 k-points) to 10 s (bands at 320 k-points) on 4 vCPUs (AMD EPYC), summing to 24 s.", "BoltzTraP2, band interpolation and Boltzmann transport, 2 runs (5 atoms, 6 bands): 6 s (89 irreducible k-points) and 7 s (210 irreducible k-points) on 4 vCPUs (Intel Xeon).", "Together these used 2.5 vCPU-minutes."]}}